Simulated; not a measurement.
{"material": "amorphous Zr₇₀Y₃₀", "family": "amorphous metals", "design": {"base": "Zr", "second": "Y", "second_percent": 30, "third": null, "third_percent": 0, "fourth": null, "fourth_percent": 0}, "nominal_atomic_percent": {"Y": 30.0, "Zr": 70.0}, "method": "The learned potential PET-MAD-S 1.6 cooled 6 melts of about 100 atoms (starting temperature 1800 to 2000 K) at 14 to 130 K/ps, with its pressure corrected to DFT's, to 45% of their starting temperature, and then to 300 K in a few ps. r²SCAN then relaxed each glass's atoms and volume at 0 K. So fast a quench leaves more disorder than a real glass has, and the composition may really crystallise or unmix. VASP then calculated the cells in r²SCAN at one k-point, without spin. A cell counts as relaxed if no force is over 0.15 eV/Å. For the moduli, our DFT code relaxed the atoms of each cell further, to a tolerance of 0.01 eV/Å, in r²SCAN at one k-point, at VASP's volume and with spin treated as in VASP. In the cells that gave moduli, atoms moved by up to 0.77 Å, so some of the moduli are of a slightly different structure from the other values'. Our DFT code then relaxed the atoms again under each of six strains, at ±1%. A cell gives no moduli if an atom then moves by over 0.15 Å. The cells that stay elastic may be stiffer than the others. A standard error from two or three cells can be far too small. One k-point is coarse for a metal, so a finer mesh could move the moduli either way. The moduli are Voigt's averages, an upper bound. Neighbours are counted within the mean of their solid-angle shells, and their means are over the atoms. The mean bond length averages each kind of bond's median. The formation energy is from the elements' crystals and molecules, whose runs had their own cutoff and k-meshes, with no correction.", "check_against_measurements": {"summary": "Against measurements on amorphous metals, this method's mean error, and its root-mean-square error in a change, were: density 3% high and 9% (31 cases); Young's modulus 9% low and 17% (58 cases, and 2 with no value). Over amorphous materials of all sorts, they were 1% high and 2% for 50 bond lengths, and 1% high and 13% for 53 coordination numbers. No formation energy or thermal conductivity was compared. Magnetisations were compared almost only for alloys rich in Fe, Co and Ni. The spins start parallel, so a dilute alloy can keep a moment here and really be no ferromagnet, as Co₄₅Y₅₅ did, with 0.12 T. Moduli for which DFT relaxed the atoms under strain, as here, weren't compared with measurements. In those that were, a learned potential proposed how the atoms shift, which relaxes them less fully, and so gives stiffer values. So this record's method is probably further below measured moduli, on average, than that comparison shows.", "properties": {"density": {"bar": "missed, with an error in a change of 9%, against a bar of 5.5% and 80% for predicting no change", "least_change_taken_as_resolved": "10%"}, "Young's modulus": {"bar": "unchecked", "least_change_taken_as_resolved": "22%"}}}, "density_g_per_cm3": {"mean": 5.786, "standard_error": 0.007, "cells": 6}, "youngs_modulus_gpa": {"mean": 48.573, "standard_error": 1.191, "cells": 3}, "mean_coordination": {"mean": 12.047, "standard_error": 0.036, "cells": 6}, "mean_bond_length_angstrom": {"mean": 3.313, "standard_error": 0.001, "cells": 6}, "formation_energy_ev_per_atom": {"mean": 0.165, "standard_error": 0.001, "cells": 6}, "reuss_lower_bound_on_youngs_modulus_gpa": 45.6, "neighbours": {"Y": {"Y": {"number": 4.222, "median_distance_angstrom": 3.568}, "Zr": {"number": 8.556, "median_distance_angstrom": 3.4}}, "Zr": {"Y": {"number": 3.667, "median_distance_angstrom": 3.4}, "Zr": {"number": 8.067, "median_distance_angstrom": 3.176}}}, "notes_on_the_results": {"remarks": ["2 of the 6 melts showed Bragg peaks at first, and ended amorphous only when cooled again, faster.", "Cell 1 gave no elastic constants. An atom moved by over 0.15 Å under a strain of 1%, which doesn't count as elastic.", "Cell 3 gave no elastic constants. An atom moved by over 0.15 Å under a strain of 1%, which doesn't count as elastic.", "Cell 6 gave no elastic constants. An atom moved by over 0.15 Å under a strain of 1%, which doesn't count as elastic."]}, "run_times": ["tight r²SCAN relaxation in our DFT code, 6 runs (100 atoms): 61 to 92 s each on 16 vCPUs (AMD EPYC).", "r²SCAN relaxations in our DFT code at a strain of each sign, 23 runs (100 atoms): 59 to 522 s each on 16 vCPUs (AMD EPYC, Intel Xeon)."]}